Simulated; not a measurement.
{"formula": "Y6C2Se2S", "space_group": "C2/m", "property": "plasma frequency and Fermi velocity", "method": {"name": "r²SCAN", "program": "The DFT code and BoltzTraP2 26.3.1", "known_error": "In our tests on 28 metals, its plasma frequencies missed the measured ones by 13% in the median and were mostly too high, most of all in the magnets Fe and FeSn, at 1.7 and 2.6 times the measured."}, "notes": ["BoltzTraP2 interpolated the bands from 249 irreducible k-points. The sums over the Fermi surface are at 300 K, without spin–orbit coupling. The plasma frequency is Drude's, unscreened. All electrons are taken to have one mean free path λ, which isn't calculated. Correlations that make electrons heavier are left out."], "values": {"plasma_frequency_eV": 2.93, "rms_fermi_velocity_1e5_m_per_s": 4.92, "resistivity_times_mean_free_path_1e-16_ohm_m2": 29.2, "lowest_plasma_frequency_eV": 2.21, "highest_plasma_frequency_eV": 3.39, "resistivity_times_mean_free_path_along_best_axis_1e-16_ohm_m2": 22.2, "resistivity_times_mean_free_path_along_worst_axis_1e-16_ohm_m2": 47.2}, "structure": {"cell": {"a": 6.569, "b": 11.417, "c": 6.799, "beta": 107.6}, "sites": [["Y", "4i", 0.2958, 0, 0.7847], ["Y", "8j", 0.2467, 0.1785, 0.2132], ["C", "4g", 0, 0.3307, 0], ["Se", "4h", 0, 0.1585, 0.5], ["S", "2a", 0, 0, 0]], "relaxed_in": "r²SCAN", "starting_structure": "a calculated one from the Alexandria database"}, "ground_state": {"method": "r²SCAN", "program": "dft", "energy_above_hull_meV_per_atom": 12, "magnetic_order": "none"}, "notes_on_the_results": {"notes": ["The plasma frequency is 3.39 eV along b, 3.06 at 5° from a and 2.21 at 5° from the normal to the ab plane, with a root mean square of 2.93. On their own k-mesh, these sums have 0.30 states per eV and atom at the Fermi level.", "The resistivity times λ is 22.2 × 10⁻¹⁶ Ω m² along b, 27.2 at 12° from a and 47.2 at 12° from the normal to the ab plane, with a harmonic mean of 29.2."]}, "run_times": {"this_property": ["r²SCAN single point with band energies, 3 runs (11 atoms, 192 k-points): from 11 s (bands at 94 k-points) to 18 s (bands at 320 k-points) on 16 vCPUs (AMD EPYC), summing to 43 s.", "BoltzTraP2, band interpolation and Boltzmann transport, 2 runs (11 atoms, 4 bands): 3 s (94 irreducible k-points) and 3 s (249 irreducible k-points) on 4 vCPUs (Intel Xeon).", "Together these used 12 vCPU-minutes."]}}